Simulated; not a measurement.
{"formula": "KBaAs", "space_group": "P6_3/mmc", "property": "refractive index and optical absorption", "method": {"name": "r²SCAN+rVV10 by independent particles, moved to HSE06's gap, without excitons, local fields, phonons or spin–orbit coupling", "program": "dft", "known_error": "In our tests on 54 crystals with direct gaps over 1.2 eV, it missed the refractive index measured below the gap by 3% on average, while Abbe numbers were about a quarter too high, and absorption near the edge was often only half the measured."}, "notes": ["The onsets share the error of HSE06's gap. In our tests on 150 semiconductors to which it gave 1 to 4 eV, HSE06 missed the measured gap by 0.3 eV on average, and was up to about 1 eV too narrow in ionic ones."], "caution": "Some of these results are doubtful; see the notes after them.", "structure": {"cell": {"a": 5.668, "c": 7.064}, "sites": [["K", "2a", 0, 0, 0], ["Ba", "2c", "1/3", "2/3", 0.25], ["As", "2d", "1/3", "2/3", 0.75]], "relaxed_in": "r²SCAN+rVV10", "starting_structure": "a calculated one from the Open Quantum Materials Database"}, "values": {"refractive_index_at_long_wavelengths": 2.74, "electronic_permittivity": 7.52, "refractive_index_at_589_nm": 3.32, "refractive_index_at_589_nm_by_polarisation": {"across c": 3.46, "along c": 3.03}, "birefringence_at_long_wavelengths": 0.04, "birefringence_at_589_nm": 0.428, "abbe_number": null, "onset_of_direct_absorption_at_1_per_μm_eV": 1.41, "onset_above_band_gap_eV": 0.31, "onset_of_direct_absorption_at_10_per_μm_eV": 2.11, "direct_absorption_at_589_nm_per_μm": 10, "efficiency_of_an_ideal_solar_cell_0.5_μm_thick_by_direct_absorption_percent": 23.6}, "ground_state": {"method": "r²SCAN+rVV10", "program": "dft", "energy_above_hull_meV_per_atom": 0, "magnetic_order": "none"}, "notes_on_the_results": {"notes": ["Every transition is moved up by 0.13 eV, which makes the least direct gap 1.21 eV, as in HSE06. The band gap in HSE06 is 1.11 eV, and without phonons nothing is absorbed between the two.", "The transition across r²SCAN+rVV10's least direct gap, at Γ, is weak: its Kane energy 2|p|²/m is 0.39 eV, as a mean over polarisations (0.00 across c and 1.2 along c). The first transition at that point whose mean Kane energy is 1 eV or more lies 0.53 eV higher.", "Some polarisation reaches 1 per μm at 1.37 eV, and at 1.76 eV all of them do, a spread of 0.39 eV. By axis, it is first reached at 1.76 eV across c and 1.37 eV along c.", "Up to 8 eV, the mean ε₂, smoothed by 0.1 eV, has peaks of 9.3 at 3.2 eV and 11 at 4.4 eV.", "Light of 589 nm lies above the direct gap, so the index there is the real part of a complex one, which we haven't tested and which can change fast with the wavelength. The mean index rises by 0.2380 from 656 to 486 nm, for an Abbe number of 9.7, which doesn't count, since the crystal absorbs at or near those wavelengths.", "Sunlight (AM1.5G) offers 44.1 mA/cm² above the band gap of 1.11 eV, of which a film 500 nm thick on a mirror, with no reflection at its front, absorbs 31.9 by direct transitions. With only the radiative loss of a perfect absorber with that gap, a film's efficiency would be 23.6%.", "The remaining notes are on the crystal's structure and ground state.", "The crystal's relaxation moved far from the starting structure.", "The crystal's relaxation began in space group Pnma with 12 atoms in the primitive cell, and ended within 0.03 Å of the higher symmetry of space group P6_3/mmc.", "At its size, the gap in r²SCAN+rVV10 is typically 20 to 40% too narrow, by our tests, and can be under half the real one."]}, "run_times": {"this_property": ["HSE06 single point with band energies (6 atoms, 100 k-points, bands at 1 k-point): 21 s on 16 vCPUs (Intel Xeon).", "r²SCAN+rVV10 single point with independent-particle optics (6 atoms, 180 k-points, 79 bands, k·p interpolation between the k-points): 37 s on 4 vCPUs (Intel Xeon).", "r²SCAN+rVV10 single point with independent-particle optics (6 atoms, 180 k-points, 1 k-point for the optics, 21 empty bands): 18 s on 4 vCPUs (Intel Xeon).", "Together these used 9.3 vCPU-minutes."]}}